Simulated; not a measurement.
{"property": "adsorption energy", "adsorbate": "Si(OEt)4", "adsorbate_name": "tetraethoxysilane", "adsorbate_formula": "C8H20O4Si", "surface": "bare Al(111)", "series": ["Adsorption of the compounds SiX4 on bare Al(111), changing the ligands", "Adsorption of Si(OEt)4 on the close-packed faces of bare metals, changing the metal"], "definition": "The energy of the slab with one adsorbate, less those of the relaxed clean slab and the free adsorbate, so that a negative one means binding. It has no zero-point, thermal or spin–orbit term.", "method": "Plane-wave PAW DFT, with a dipole correction and Gaussian smearing of 0.2 eV, extrapolated to none. r²SCAN+rVV10 relaxed the slabs at a cutoff of 570 eV with a shifted 2×2 mesh, and their energies are single points with a Γ-centred 3×3 mesh. rev-vdW-DF2 and vdW-DF2 each relaxed the lowest structure and its references again, with no search of its own (so a looser form may be lower in it) and with the slab scaled to its own lattice, at 510 eV (570 for vdW-DF2). The free adsorbate is in a box, at Γ with 0.01 eV of smearing, relaxed from a conformer that the learned potential OrbMol chose. The DFT code's cutoffs are the middle of a smooth edge, and its single points have its search for lower electronic states. The slab's runs have no spin.", "slab": "The slab was cut from the bulk crystal, with 4 atomic layers. The lowest 2 are held at the bulk's places. Its cell has 64 Al, and one adsorbate on one side, which is 0.91 per nm².", "search": "The learned potential PET-MAD with D3 and another learned potential proposed poses from 240 starts and 48 further moves. DFT took a few steps in 10 trials, and went on to relax 4. The search was for the whole molecule, and didn't look for its reactions, whose products may lie much lower. Starts were put in contact, so a barrier may lie between the gas and a structure here.", "known_errors": "Against 16 measured energies of NH₃ and small organic molecules on Cu, Ag, Au and Pt, r²SCAN+rVV10 failed our check. It missed them by 0.22 eV on average (31% of their mean), always binding too strongly, and changes between like cases by 0.22 eV (42%). The other methods' errors in the energies were 11% in rev-vdW-DF2, 34% in vdW-DF2 and 55% in RPBE (4 cases). None of those adsorbates had Si. Against the RPA on its own structures, on Cu, Ru, Mo and TiN, r²SCAN+rVV10 bound molecules more strongly by 0.42 eV on average (44%, in 38 cases), and atoms and radicals by 0.45 eV (12%, in 17). rev-vdW-DF2 did so by 21% and 13%. In 70 random cases, two searches that were at least as thorough as this one differed by over 0.05 eV in five (by up to 1.2 eV, or about 50%), and in a sixth only one of them found a minimum with the molecule whole. So a lower structure is missed in a few per cent or more. In 25 cases, 1.3 to 2 times the area moved the energy by 0.02 eV on average (1%), and 0.19 at most. On ten metallic faces two more held layers moved CO's and O's energies by 0.06 eV on average (2%), and by 0.13 at most.", "adsorption_energy_eV": {"r²SCAN+rVV10": -0.9, "rev-vdW-DF2": -0.93, "vdW-DF2": -0.75}, "agreement": "The 3 functionals agree on the sign. They span 0.18 eV, or 20% of r²SCAN+rVV10's value.", "log10_of_the_desorption_rate_per_s": {"about": "Only an estimate, which takes the binding energy for the barrier. Its prefactor of 1e16 per second is assumed, and could be off by two or three powers of ten. Each 0.1 eV of error in the energy is about another, and r²SCAN+rVV10 mostly binds too strongly, so the true rate is probably higher, and may lie outside the range. A reaction may come first.", "150 °C": {"r²SCAN+rVV10": 5, "range_over_the_functionals": [5, 7]}, "300 °C": {"r²SCAN+rVV10": 8, "range_over_the_functionals": [8, 9]}}, "in_r²SCAN+rVV10": {"geometry": {"about": "A bond here is a distance within 0.4 Å of the sum of two covalent radii, or 0.3 Å with H.", "binding": "1 of its O is bonded to 1 Al of the surface.", "bonds_to_the_surface": {"adsorbate O (which had bonds to 1 C and 1 Si) to surface Al": {"ang": [2.27], "bond_index_ICOBI": [0.23]}}, "height_of_its_lowest_O_over_the_outermost_Al_ang": 2.46, "its_most_changed_bonds_free_and_adsorbed_ang": {"C–O": [[1.427, 1.475], [1.427, 1.474], [1.427, 1.443], [1.427, 1.443]], "Si–O": [[1.625, 1.659], [1.625, 1.658], [1.625, 1.613], [1.625, 1.617]]}, "angles_free_and_adsorbed_deg": {"at its bonded O": [[124.9], [113.9]]}, "largest_move_in_the_slab_but_for_H_ang": {"Al": 0.19}, "shortest_distance_to_its_periodic_images_ang": 2.91}, "parts_of_the_energy_eV": {"straining_the_slab": 0.12, "straining_the_adsorbate": 0.28, "between_its_periodic_images_without_the_slab": -0.02, "joining_the_two_in_those_shapes": -1.28}, "rVV10's_term_within_the_whole_eV": -0.67, "bader_charges_e": {"warning": "Some basins in these runs were ill defined or lay off the nuclei, so these charges are less sure than usual.", "net_on_the_adsorbate's_atoms": -0.26, "at_its_closest_bonds_before_and_after": {"adsorbate O (which had bonds to 1 C and 1 Si)": [-1.42, -1.47], "surface Al": [0.01, 0.37]}}, "dipole_of_the_free_adsorbate_debye": 0.01, "work_function_clean_and_covered_eV": [4.17, 3.06], "other_relaxed_structures": [{"binding": "1 of its O is bonded to 1 Al of the surface.", "closest_bonds": ["adsorbate O (which had bonds to 1 C and 1 Si) to surface Al, 2.26 Å"], "energy_from_the_same_zero_eV": -0.82}, {"binding": "No atom of it is within bonding distance of the surface, and it has no ordinary hydrogen bond.", "energy_from_the_same_zero_eV": -0.82}], "structure": {"about": "In Å, from the slab's nearest atom, with z along the outward normal.", "cell_ang": [[11.281, 0.0, 0.0], [-5.641, 9.77, 0.0], [0.0, 0.0, 31.0]], "adsorbate": ["Si -1.41 -0.02 3.25", "C -1.35 3.61 4.78", "C -1.40 2.61 3.65", "O -1.40 1.28 4.20", "H -0.45 3.47 5.38", "H -2.22 3.49 5.43", "H -1.35 4.62 4.38", "H -0.53 2.73 2.99", "H -2.30 2.75 3.04", "C 1.80 1.02 3.47", "C 1.19 -0.27 2.99", "O -0.08 -0.05 2.26", "H 1.95 1.72 2.64", "H 1.19 1.50 4.23", "H 2.78 0.80 3.90", "H 1.84 -0.77 2.27", "H 0.99 -0.96 3.81", "C -1.62 -3.64 4.79", "C -1.43 -2.64 3.67", "O -1.42 -1.31 4.23", "H -0.80 -3.56 5.51", "H -2.56 -3.47 5.31", "H -1.63 -4.65 4.37", "H -0.49 -2.82 3.13", "H -2.24 -2.72 2.94", "C -4.61 1.02 3.50", "C -4.02 -0.27 2.98", "O -2.75 -0.05 2.27", "H -4.76 1.73 2.69", "H -5.59 0.80 3.93", "H -3.99 1.47 4.27", "H -3.83 -0.98 3.79", "H -4.67 -0.75 2.25"], "nearest_atoms_of_the_slab": ["Al 0.00 0.00 0.00", "Al -2.82 0.00 -0.01", "Al -5.65 0.01 -0.26", "Al 2.82 0.01 -0.26", "Al 1.40 2.45 -0.25", "Al 1.41 -2.45 -0.23", "Al -4.24 -2.44 -0.24", "Al -4.23 2.46 -0.23", "Al -1.41 -2.45 -0.26", "Al -1.41 2.46 -0.24", "Al 4.23 2.45 -0.20", "Al -7.05 -2.43 -0.19", "Al -2.82 -4.89 -0.19", "Al -0.01 4.90 -0.19"]}}, "as_the_other_functionals_relaxed_it": {"rev-vdW-DF2": {"lattice_longer_by_percent": 1.3, "binding": "Its O is near enough to the surface's Al for a long or partial bond.", "distance_from_its_O_to_Al_ang": 2.32}, "vdW-DF2": {"lattice_longer_by_percent": 2.6, "binding": "No atom of it is within bonding distance of the surface, and it has no ordinary hydrogen bond.", "distance_from_its_O_to_Al_ang": 3.05}}, "orbital_levels_from_the_vacuum_eV": {"about": "An empty level within 1.2 eV of the vacuum is left out.", "r²SCAN+rVV10": {"free_adsorbate": {"highest_filled": -6.66}}}, "runs_below": "They are those on the slab with its adsorbate, and any that ran out of memory. The references' had like inputs, and are left out with their warnings. The first steps were stopped after six on purpose, which the DFT code can call a failure.", "run_times": ["run in the DFT code that needed more memory: 47 s on 8 vCPUs (AMD EPYC).", "relaxations with a learned potential, and not DFT (97 atoms): 63 s on one shared H100.", "search for poses with the learned potential PET-MAD-S 1.6.0 and D3 (97 atoms): 1,389 s on 16 vCPUs (AMD EPYC).", "r²SCAN+rVV10 first steps from several poses in the DFT code, 3 runs (97 atoms): 208 to 855 s each on 8 vCPUs (AMD EPYC, Intel Xeon).", "r²SCAN+rVV10 relaxation, 4 runs (97 atoms): 62 to 872 s each on 8 vCPUs (AMD EPYC, Intel Xeon).", "r²SCAN+rVV10 single point, 4 runs (97 atoms): 106 to 850 s each on 8 vCPUs (Intel Xeon).", "rev-vdW-DF2 relaxation (97 atoms): 317 s on 8 vCPUs (Intel Xeon).", "rev-vdW-DF2 single point (97 atoms): 65 s on 8 vCPUs (AMD EPYC).", "vdW-DF2 relaxation (97 atoms): 477 s on 8 vCPUs (Intel Xeon).", "vdW-DF2 single point (97 atoms): 108 s on 8 vCPUs (Intel Xeon)."]}